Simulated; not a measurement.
{"formula": "Sr3GeO", "space_group": "Pnma", "property": "point defect", "of": {"defect": "interstitial O"}, "method": {"name": "HSE06 supercell at one k-point, with the atoms held where r²SCAN+rVV10 left them after a search in PBEsol, and corrected for its size", "program": "VASP 6.6.1, with our DFT code for the band gap and the permittivities, and pydefect 0.10.1 for the correction", "known_error": "This sort of defect wasn't checked systematically, but donors' levels deeper than 0.1 eV were 0.3 eV from measured ones on average, and anion vacancies' 0.5 eV."}, "notes": ["Charges from 0 to −2 were calculated, in a supercell of 60 atoms whose images lie 10.1 Å apart. There, at one mean-value k-point, away from Γ, VASP relaxed nine defect structures with PBEsol, and then, with r²SCAN+rVV10, the best at each charge that the defect held. A relaxation stops, often at its first step in the second functional, once it is predicted to gain under 4 meV more in the first or 8 meV in the second, and that gain is counted. One that runs out of steps may have up to 50 meV left. The size correction (after Kumagai and Oba) uses a static permittivity of 25 to 28 by axis.", "Only its likeliest places were calculated, so a lower one may have been missed. Only the nearest neighbours are listed, so longer bonds may be left out."], "caution": "Some of these results are doubtful; see the notes after them.", "values": {"host_band_gap_eV": 0.73, "stable_charges": [0], "further_charges_may_be_stable": true, "transition_levels": []}, "structure": {"cell": {"a": 7.109, "b": 10.06, "c": 7.109}, "sites": [["Sr", "4c", 0.0073, 0.25, 0.0575], ["Sr", "8d", 0.2234, 0.0298, 0.7231], ["Ge", "4c", 0.4804, 0.25, -0.0045], ["O", "4a", 0, 0, 0]], "relaxed_in": "r²SCAN+rVV10", "starting_structure": "a measured one from the Crystallography Open Database"}, "ground_state": {"method": "r²SCAN+rVV10", "program": "our DFT code", "energy_above_hull_meV_per_atom": 0, "magnetic_order": "none"}, "notes_on_the_results": {"notes": ["VASP then ran HSE06 on four of the defect's structures and on the perfect cell, with the atoms held. Those are the states that were stable in r²SCAN or might become so, and the hybrid hasn't tested any other charge. The valence-band top is the perfect cell's highest level, moved by r²SCAN's step from its k-point to the true top, and the gap of 0.7 eV is HSE06's by our DFT code.", "The defect is neutral at every Fermi level, with no level found in the gap. No positive state was found to be stable in the gap. No negative state was found to be stable in the gap (though the crossing (0/−1) lies only 0.30 eV inside the conduction band).", "Counting from the valence-band top, the study from r²SCAN+rVV10's energies, in the same gap, has no level in the gap.", "At a charge of 0, it has 1 Ge at 1.97 Å.", "At a charge of 0 at least one starting structure didn't settle, or rearranged the whole cell, and is left out. No run was made at a positive charge, since the search stops where PBEsol shows no level of the defect's own for more holes, so such a state isn't ruled out.", "The remaining notes are on the crystal's structure and ground state.", "At its size, the gap in r²SCAN+rVV10 is typically 20 to 40% too narrow, by our tests, and can be under half the real one."]}, "run_times": {"this_property": ["Our DFT code, r²SCAN single point, 2 runs (20 atoms): 15 s (24 k-points) and 24 s (72 k-points) on 4 vCPUs (AMD EPYC).", "Our DFT code, r²SCAN single point with band energies (20 atoms, 54 k-points, bands at 74 k-points): 22 s on 16 vCPUs (AMD EPYC).", "Our DFT code, r²SCAN single point with band energies, 2 runs (20 atoms): 18 s (32 k-points, bands at 4 k-points) and 21 s (54 k-points, bands at 5 k-points) on 4 vCPUs (AMD EPYC).", "Our DFT code, HSE06 single point (20 atoms, 32 k-points): 92 s on 32 vCPUs (AMD EPYC).", "Our DFT code, r²SCAN DFPT Γ-point phonons, permittivity and Born charges with their ground state (20 atoms, 72 k-points): 42 min on 16 vCPUs (AMD EPYC).", "Our DFT code, r²SCAN DFPT permittivity and Born charges with their ground state (20 atoms, 294 k-points, further k-points of its own for the field's response): 8.3 min on 16 vCPUs (AMD EPYC).", "pydefect, finite-size charge corrections, 15 runs: 2 to 5 s each on 4 vCPUs, summing to 46 s.", "Its runs, timed or not, include those on the perfect crystal, and the semilocal search for the defect's structures."]}}